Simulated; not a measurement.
{"formula": "BiSbTe3", "space_group": "R3m", "property": "lattice thermal conductivity", "of": {"temperature_K": 600}, "method": {"name": "the phonons' Boltzmann equation with three-phonon, four-phonon and isotope scattering, and wave-like tunnelling between branches, on forces from r²SCAN+rVV10", "program": "The DFT code, phono3py 4.13 and FourPhonon 1.3, with our own scripts for the force constants", "known_error": "In our test of r²SCAN+rVV10 near 300 K on 14 crystals of layers or chains, and none of molecules, it was typically a factor of 1.4 from the measured value, and mostly too high."}, "notes": ["Bi and Sb are ordered here on sites with like surroundings, over which a real sample may mix them at random. The conductivity is the ordered model's. Scattering by disorder is left out, so the disordered alloy's may be several times lower, above all where it mixes unlike masses.", "The conductivity is a mean over directions, for the perfect lattice as it is at 0 K, whether or not that survives to this temperature.", "The force constants were fitted to the forces in 166 randomly displaced supercells, with Born charges found by perturbation theory with r²SCAN.", "The strongest bonds set the cubic forces' share, which says little of a loosely held atom.", "The carriers' medians are weighted by the heat that each mode carries, and that of the free path needn't be the product of the other two. These medians follow whichever modes still carry the heat, so more scattering can raise them.", "Branches are counted from the lowest at each wavevector.", "The phonons' mesh has 2,601 wavevectors, and a listed mode's share of the heat is that of all its equivalent wavevectors together. The modes nearest Γ also stand for the longer waves that the mesh misses, so their shares, and those of the lowest frequencies, depend on the mesh.", "Tunnelling between branches is in the conductivity, and is left out of the shares of the heat and of the medians. Tunnelling isn't calculated again for any figure in grains, with one isotope or without four-phonon scattering.", "The grains' walls are taken to scatter every phonon.", "Wavevectors q are in the reciprocal axes of the conventional cell.", "The vibrations are calculated without spin–orbit coupling, which can shift them with such heavy atoms.", "The remaining notes are on the crystal's structure and ground state.", "Without spin–orbit coupling, the gap in r²SCAN+rVV10 of a compound of Pb, Bi or Po can be far wider than the real one, as it is in PbTe and Bi₂Te₃.", "With spin–orbit coupling a gap in r²SCAN+rVV10 is usually too narrow, so it needn't be nearer the real one than the gap without."], "caution": "Some of these results are doubtful; see the notes after them.", "structure": {"cell": {"a": 4.338, "c": 31.251}, "sites": [["Bi", "3a", 0, 0, 0], ["Sb", "3a", 0, 0, 0.2046], ["Te", "3a", 0, 0, 0.3893], ["Te", "3a", 0, 0, 0.6006], ["Te", "3a", 0, 0, 0.8181]], "relaxed_in": "r²SCAN+rVV10", "starting_structure": "a calculated one from the Materials Project"}, "values": {"conductivity_W_per_m_K": 0.77, "conductivity_by_axis_W_per_m_K": {"a": 0.97, "b": 0.97, "c": null}, "isotopically_pure_conductivity_W_per_m_K": 0.77, "conductivity_in_100_nm_grains_W_per_m_K": 0.64, "lattice_thermal_diffusivity_mm2_per_s": 0.63, "isochoric_heat_capacity_MJ_per_m3_K": 1.22, "heat_carriers": {"median_free_path_nm": 10, "median_speed_km_per_s": 1.3, "median_lifetime_ps": 8.1, "percent_of_heat_capacity_that_carries_half_the_heat": 1.5}, "frequency_below_which_heat_is_carried_cm-1": {"50%": 26, "90%": 85}, "percent_of_heat_by_frequency_cm-1": {"0 to 20": 40, "20 to 40": 31, "40 to 60": 13, "60 to 80": 5, "80 to 100": 4, "100 to 120": 4, "over 120": 4}, "percent_of_heat_by_branch": {"1": 28, "2": 22, "3": 29, "4": 3, "5": 4, "6": 3, "7 to 15": 12}, "modes_that_carry_the_most_heat": [{"branch": 3, "at": "q = (1/17, 0, 0)", "equivalent_wavevectors": 6, "frequency_cm-1": 16, "speed_km_per_s": 3.0, "lifetime_ps": 24, "percent_of_heat": 3.9}, {"branch": 3, "at": "q = (1/17, 0, 1/3)", "equivalent_wavevectors": 6, "frequency_cm-1": 16, "speed_km_per_s": 2.5, "lifetime_ps": 38, "percent_of_heat": 3.7}, {"branch": 3, "at": "q = (0, 0, 1/3)", "equivalent_wavevectors": 2, "frequency_cm-1": 8, "speed_km_per_s": 2.1, "lifetime_ps": 160, "percent_of_heat": 3.0}, {"branch": 1, "at": "q = (1/17, 0, 0)", "equivalent_wavevectors": 6, "frequency_cm-1": 8, "speed_km_per_s": 1.7, "lifetime_ps": 43, "percent_of_heat": 2.4}, {"branch": 1, "at": "q = (0, 1/17, 1/3)", "equivalent_wavevectors": 6, "frequency_cm-1": 8, "speed_km_per_s": 1.2, "lifetime_ps": 100, "percent_of_heat": 2.1}, {"branch": 2, "at": "q = (0, 1/17, 1/3)", "equivalent_wavevectors": 6, "frequency_cm-1": 9, "speed_km_per_s": 1.4, "lifetime_ps": 70, "percent_of_heat": 2.0}, {"branch": 2, "at": "q = (1/17, 0, 0)", "equivalent_wavevectors": 6, "frequency_cm-1": 9, "speed_km_per_s": 1.8, "lifetime_ps": 34, "percent_of_heat": 1.9}, {"branch": 3, "at": "q = (0, 1/17, 1/3)", "equivalent_wavevectors": 6, "frequency_cm-1": 19, "speed_km_per_s": 2.7, "lifetime_ps": 14, "percent_of_heat": 1.5}], "heat_capacity_weighted_anharmonic_linewidth_percent_of_frequency": 6.7, "cubic_forces_at_classical_thermal_displacements_percent_of_harmonic": 29, "four_phonon_percent_of_heat_carrying_phonons_scattering": 14, "tunnelling_percent_of_conductivity": 20}, "ground_state": {"method": "r²SCAN+rVV10", "program": "dft", "energy_above_hull_meV_per_atom": 2, "magnetic_order": "none"}, "notes_on_the_results": {"notes": ["The lowest value by direction isn't settled, since much of it is tunnelling between modes, which this method overestimates across weakly bound layers or chains. So only the highest counts as a value.", "The conductivity would be 16% higher without four-phonon scattering, and 1% lower in the relaxation-time approximation.", "Our own correction for the longest sound waves, which phono3py's mesh samples poorly, gives 8% of the conductivity.", "At 600 K its phonons are strongly damped. Heat then also shifts their frequencies, which is left out, and can change the value by a third or more.", "A separate calculation of its harmonic spectrum, by frozen waves, found no imaginary mode at its own wavevectors."]}, "run_times": {"this_property": ["Drawing of randomly displaced supercells: 1 s on 4 vCPUs (AMD EPYC).", "r²SCAN+rVV10 single point, 170 runs: from 9 s (20 atoms, 3×3×3 k-mesh) to 37 s (30 atoms, 36 k-points) on 16 vCPUs (AMD EPYC), summing to 66 min.", "r²SCAN DFPT permittivity and Born charges with their ground state (5 atoms, 338 k-points, further k-points of its own for the field's response): 64 s on 16 vCPUs (AMD EPYC).", "phono3py and FourPhonon, phonon Boltzmann transport with three-phonon scattering and randomly sampled four-phonon processes, after a fit of force constants to given forces (5 atoms, 2,601 three-phonon q-points): 4.3 min on 16 vCPUs (Intel Xeon).", "Together these used 19 vCPU-hours."]}}